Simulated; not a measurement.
{"formula": "ZnVO(PO4)", "space_group": "C2/c", "property": "electric field gradients and quadrupole couplings", "method": {"name": "r²SCAN+U (U = 1 eV on V)", "program": "dft", "known_error": "In our tests on 74 crystals, none a known magnet or with a U, 83 quadrupole couplings lay typically 10% from the measured ones, but small ones can be far off, and in four salts with nearly degenerate d orbitals Fe's Mössbauer splittings were mostly 1.6 to 3 times too large."}, "notes": ["The gradients are for atoms at rest. Vzz is the tensor's principal value of largest size. A coupling is the size of eQVzz/h, for the isotope's tabulated quadrupole moment Q (Stone, IAEA, INDC(NDS)-0833, 2021). A site's number counts its element's sites in the structure's order.", "The gradients are those of the magnetic state, whose order, uneven filling of the orbitals or slight distortion can give a site a gradient or an asymmetry that the structure's symmetry forbids. Where it makes a site's atoms differ, the largest is given. An NQR line leaves out the hyperfine field of that order, which would split it.", "The remaining notes are on the crystal's structure and ground state.", "In our tests on oxides, the gap in r²SCAN with a U missed measured ones by 0.5 eV on average, and was about as often too wide as too narrow.", "r²SCAN+U can choose the wrong magnetic order, or give one to a crystal that really has none."], "caution": "The crystal's structure or ground state is in some doubt; see the notes after the results.", "structure": {"cell": {"a": 7.268, "b": 8.1, "c": 7.074, "beta": 118.06}, "sites": [["Zn", "4e", 0, 0.3139, 0.25], ["V", "4a", 0, 0, 0], ["P", "4e", 0, 0.6428, 0.25], ["O", "4e", 0, 0.0865, 0.25], ["O", "8f", 0.0209, 0.2521, 0.5819], ["O", "8f", 0.1831, 0.4841, 0.8541]], "relaxed_in": "r²SCAN+U (U = 1 eV on V)", "starting_structure": "a calculated one from the Materials Project"}, "values": {"sites": {"Zn": {"Vzz_1e21_V_per_m2": -12.7, "asymmetry": 0.24, "isotope": "67Zn", "quadrupole_coupling_size_MHz": 37.4, "highest_NQR_line_MHz": 11.1}, "V": {"Vzz_1e21_V_per_m2": 9.02, "asymmetry": 0.41, "Vzz_axis": "towards a neighbouring O", "isotope": "51V", "quadrupole_coupling_size_MHz": 11.3, "highest_NQR_line_MHz": 2.39}, "P": {"Vzz_1e21_V_per_m2": 2.06, "asymmetry": 0.55}, "O1": {"Vzz_1e21_V_per_m2": 3.21, "asymmetry": 0.43, "isotope": "17O", "quadrupole_coupling_size_MHz": 1.98, "highest_NQR_line_MHz": 0.576}, "O2": {"Vzz_1e21_V_per_m2": 9.07, "asymmetry": 0.26, "isotope": "17O", "quadrupole_coupling_size_MHz": 5.62, "highest_NQR_line_MHz": 1.66}, "O3": {"Vzz_1e21_V_per_m2": 8.96, "asymmetry": 0.73, "isotope": "17O", "quadrupole_coupling_size_MHz": 5.55, "highest_NQR_line_MHz": 1.53}}}, "ground_state": {"method": "r²SCAN+U", "program": "dft", "energy_above_hull_meV_per_atom": 24, "magnetic_order": "antiferromagnetic"}, "notes_on_the_results": {"notes": ["By Löwdin's projections, V's d orbitals hold 3.21 electrons, and dxy + dx²−y² − (dxz + dyz)/2 − dz² is +0.40, with z along the axis of Vzz. These counts move charge from anions to cations, so they compare only between sites with like neighbours, and to about 0.03 electron. A positive imbalance makes Vzz more positive, but uneven p orbitals, which aren't counted, often outweigh it.", "The remaining notes are on the crystal's structure and ground state.", "The electrons with a U may settle in several states, and this is the lowest that a search found in this cell."]}, "run_times": {"this_property": ["r²SCAN+U single point with electric field gradients (32 atoms, 120 k-points, spin-polarised): 21 s on 16 vCPUs (AMD EPYC).", "r²SCAN+U single point (32 atoms, 120 k-points, spin-polarised): 46 s on 16 vCPUs (AMD EPYC).", "Together these used 18 vCPU-minutes."]}}